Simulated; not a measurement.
{"formula": "Ba5Nb4O15", "space_group": "P-3m1", "property": "band gap's change with temperature", "method": {"name": "the non-adiabatic theory of Allen, Heine and Cardona, with r²SCAN's electrons and harmonic phonons from displaced atoms in a supercell, and a learned potential's thermal expansion", "program": "VASP 6.6.1, with our DFT code for the Born charges, the electronic permittivity and the expansion's effect on the gap; UPET 0.3.1 for the learned potentials; phonopy 4.13.0 to test the phonons; and our own scripts for the force constants, the longest polar waves, Fröhlich's estimate and the expansion", "known_error": "In our tests on tetrahedral group IV, III–V and II–VI semiconductors, 12 slopes near 300 K were typically 12% off measurement, mostly too gentle, and 15 zero-point shifts 40% off (most against the values in Miglio et al., arXiv:2011.12765), mostly too large in size, but other crystals may err far more: in LiH the method missed nearly all of the gap's measured fall from 0 to 300 K."}, "notes": ["Each shift, and each change of the cell, is from the static crystal, whose atoms are at rest. A band edge's shift is positive upward in energy. The edges' wave vectors are the ground state's, and a real or warm crystal may order its valleys otherwise. Excitons, spin–orbit coupling and the phonons' anharmonicity are left out.", "The thermal expansion is by the quasi-harmonic approximation to first order, in the learned potential PET-OMAD, on a structure that the potential relaxed and DFT didn't. Its strains are put on the cell that is given, and DFT gives their effect on the gap.", "Such potentials' expansions are typically 10 to 20% off measurement, and sometimes far more, and they often err on which axis expands more.", "The phonons were calculated in one supercell, of 72 atoms and with one wave vector for its electrons, and interpolated to a mesh of 14×14×8, with a correction for longer polar waves.", "A broadening of the levels by 20 meV leaves the polar phonons' part of the slope unsure by about 20%, and usually too steep.", "Fröhlich's binding, αħω, is what the field of the polar phonons alone would give a carrier at its band edge, and is only for comparison. Its mass is the square of the mean of √m over directions and over the edge's bands, a polar phonon's energy from the edge.", "The gap at 300 K is the ground state's gap plus the shift, so it has that gap's error.", "The remaining notes are on the crystal's structure and ground state.", "In a wide-gap oxide of Ti, V, Nb, Ta, Mo or W, the gap in r²SCAN is typically 0 to 15% below the measured edge of absorption, by our tests."], "caution": "Some of these results are doubtful; see the notes after them.", "structure": {"cell": {"a": 5.812, "c": 11.82}, "sites": [["Ba", "1a", 0, 0, 0], ["Ba", "2d", "1/3", "2/3", 0.2084], ["Ba", "2d", "1/3", "2/3", 0.5708], ["Nb", "2c", 0, 0, 0.3169], ["Nb", "2d", "1/3", "2/3", 0.8949], ["O", "3e", 0.5, 0, 0], ["O", "6i", 0.1634, 0.8366, 0.387], ["O", "6i", 0.1697, 0.8303, 0.8082]], "relaxed_in": "r²SCAN", "starting_structure": "a measured one from the Crystallography Open Database"}, "values": {"slope_at_300_K_meV_per_K": -0.53, "zero_point_shift_meV": -527, "shift_at_300_K_meV": -599, "change_from_0_to_300_K_meV": -72, "band_gap_at_300_K_in_r²SCAN_eV": 2.61, "by_vibrations_at_a_fixed_lattice": {"slope_at_300_K_meV_per_K": -0.48, "zero_point_shift_meV": -522, "shift_at_300_K_meV": -589}, "by_thermal_expansion": {"slope_at_300_K_meV_per_K": -0.04, "zero_point_shift_meV": -5, "shift_at_300_K_meV": -10}, "valence_edge_at_a_fixed_lattice": {"at": "A", "slope_at_300_K_meV_per_K": 0.32, "zero_point_shift_meV": 296, "shift_at_300_K_meV": 346}, "conduction_edge_at_a_fixed_lattice": {"at": "Γ", "slope_at_300_K_meV_per_K": -0.17, "zero_point_shift_meV": -226, "shift_at_300_K_meV": -243}, "frohlich_coupling": {"hole": 7.2, "electron": 3.5}, "frohlich_binding_meV": {"hole": 446, "electron": 218}, "frohlich_mass_m_e": {"hole": 5.6, "electron": 1.3}, "mean_electronic_permittivity": 4.6, "mean_static_permittivity": null, "mean_polar_phonon_meV": 63, "mean_phonon_meV": 38, "rms_displacement_along_one_axis_pm": {"O": {"0 K": 6.0, "300 K": 9.1}, "Nb": {"0 K": 3.2, "300 K": 6.1}, "Ba": {"0 K": 3.6, "300 K": 8.2}}, "volume_change_in_a_learned_potential_percent": {"0 K": 0.66, "300 K": 1.49}, "axes_change_at_300_K_in_a_learned_potential_percent": {"a": 0.43, "c": 0.62}}, "measured": ["Measured: band gap 3.59 eV (powder, UV-vis diffuse reflectance).", "Measured: band gap 3.8 eV.", "Measured: band gap 3.85 eV (layered perovskite)."], "ground_state": {"method": "r²SCAN", "program": "our DFT code", "energy_above_hull_meV_per_atom": 0, "band_gap_eV": 3.21, "magnetic_order": "none"}, "notes_on_the_results": {"notes": ["A second learned potential, PET-MAD, gives its own expansion, likewise of a structure that it relaxed, which moves the gap by −4 meV at 0 K and −8 meV at 300 K, with a slope of −0.034 meV/K.", "Halving that mesh moves the shifts at 0 and 300 K by 13 and 14 meV, and the slope by 0.03 meV/K.", "Another valley lies close to the valence edge, and may shift differently.", "A hole couples so strongly that it may well trap itself, which this theory leaves out.", "In VASP's runs for the vibrations, the gap between the wave vectors of the ground state's edges is 3.20 eV before any shift.", "The static permittivity comes out at about 72, but a soft vibration makes it too large to be sure of, so it isn't among the values."]}, "run_times": {"this_property": ["Our DFT code, r²SCAN single point (24 atoms, 36 k-points): 10 s on 4 vCPUs (AMD EPYC).", "Our DFT code, r²SCAN single point, 7 runs (24 atoms, 196 k-points): 8 to 14 s each on 16 vCPUs (AMD EPYC), summing to 70 s.", "Our DFT code, r²SCAN DFPT permittivity and Born charges with their ground state (24 atoms, 36 k-points, further k-points of its own for the field's response): 16 s on 16 vCPUs (AMD EPYC).", "The learned potential PET-OMAD, relaxation, and quasi-harmonic phonons in supercells (24-atom unit cell): 4.3 min on 4 vCPUs (AMD EPYC).", "Our DFT code, r²SCAN single point with band energies, 7 runs (24 atoms, 36 k-points, bands at 43 k-points): 7 to 11 s each on 16 vCPUs (AMD EPYC), summing to 65 s.", "Our DFT code, r²SCAN single point with band energies, 2 runs (24 atoms, 36 k-points, bands at 15 k-points): 16 to 18 s each on 4 vCPUs (AMD EPYC).", "The learned potential PET-MAD, relaxation, and quasi-harmonic phonons in supercells (24-atom unit cell): 8.2 min on 4 vCPUs (AMD EPYC)."]}}